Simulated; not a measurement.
{"series": "CF2C(O)CHC(CF3)O* → CF3C(O)CHC(CF)O* + F*, on the clean faces of conductors", "what_changes": "the face", "about": "These values are gathered from the members' own records, and the series may have further members that aren't given here. A pair of members is compared in the methods that have both. The methods disagree on it if two put it in opposite orders, each by more than any stated margin, and it's otherwise too close to tell if one is within that margin. Signs are counted likewise. A percentage is null where the mean size is within the margin. Agreement between methods doesn't show that they're right.", "quantities": [{"quantity": "the reaction's energy, in eV", "methods_and_checks": ["Plane-wave PAW DFT. rev-vdW-DF2 made the structures and vibrations, from starts that learned potentials proposed, and r²SCAN+rVV10, optB88-vdW and RPBE are single points on those structures. optB88-vdW is close kin to rev-vdW-DF2, so their agreement shows little, and RPBE has no dispersion, so it binds large fragments too weakly. A star marks what is adsorbed. Each fragment is alone in its cell on a clean face, where a film that grows is crowded and rough. Energies are electronic, with no zero-point energy unless they say so. Against 9 binding energies of H, O and small molecules on Ru, Rh and Ir, derived from measurements, the mean absolute error was 0.33 eV (29% of the mean size) in rev-vdW-DF2, 0.49 (43%) in r²SCAN+rVV10, 0.33 (29%) in optB88-vdW and 0.29 (25%) in RPBE. In rev-vdW-DF2, all of them were too strong. RPBE's error is mostly that of NH₃ and two alkanes, which it binds too weakly or not at all. In rev-vdW-DF2, 7 differences between them of over 0.2 eV (0.61 on average) were 25% off, and 100% had the right sign. So rev-vdW-DF2 missed our pass mark (0.2 eV and 25%, with differences under 50% off and 85% right in sign). Trends between faces are barely tested. No measured case had a halogen, a precursor or a large ligand, or was on Mo or a compound."], "members": [{"member": "Ru(0001)", "rev-vdW-DF2": -0.53, "r²SCAN+rVV10": -0.55, "optB88-vdW": -0.49, "RPBE": -0.27}, {"member": "η₂-CuAl(001)", "rev-vdW-DF2": -1.8, "r²SCAN+rVV10": -1.74, "optB88-vdW": -1.96, "RPBE": -1.72}, {"member": "θ-CuAl₂(101)", "rev-vdW-DF2": -2.23, "r²SCAN+rVV10": -2.35, "optB88-vdW": -2.3, "RPBE": -2.09}], "agreement": {"margin": 0.05, "all methods but RPBE": {"on_each_member's_sign": {"agree": 3, "disagree": 0}, "on_each_pair's_order": {"agree": 3, "disagree": 0}}, "all methods": {"on_each_member's_sign": {"agree": 3, "disagree": 0}, "on_each_pair's_order": {"agree": 3, "disagree": 0}}, "r²SCAN+rVV10 against rev-vdW-DF2": {"on_each_member's_sign": {"agree": 3, "disagree": 0}, "on_each_pair's_order": {"agree": 3, "disagree": 0}, "mean_difference": -0.0267, "mean_absolute_difference_as_percent_of_the_mean_size": 4.4, "mean_absolute_difference_in_changes_between_members_as_percent_of_their_mean_size": 10.6}, "optB88-vdW against rev-vdW-DF2": {"on_each_member's_sign": {"agree": 3, "disagree": 0}, "on_each_pair's_order": {"agree": 3, "disagree": 0}, "mean_difference": -0.0633, "mean_absolute_difference_as_percent_of_the_mean_size": 5.9, "mean_absolute_difference_in_changes_between_members_as_percent_of_their_mean_size": 11.8}, "RPBE against rev-vdW-DF2": {"on_each_member's_sign": {"agree": 3, "disagree": 0}, "on_each_pair's_order": {"agree": 3, "disagree": 0}, "mean_difference": 0.16, "mean_absolute_difference_as_percent_of_the_mean_size": 10.5, "mean_absolute_difference_in_changes_between_members_as_percent_of_their_mean_size": 10.6}}}, {"quantity": "the barrier, as the rise from the reactants to the highest of them, the top and the products, in eV", "methods_and_checks": ["Plane-wave PAW DFT. rev-vdW-DF2 made the structures and vibrations, from starts that learned potentials proposed, and r²SCAN+rVV10, optB88-vdW and RPBE are single points on those structures. optB88-vdW is close kin to rev-vdW-DF2, so their agreement shows little, and RPBE has no dispersion, so it binds large fragments too weakly. A star marks what is adsorbed. Each fragment is alone in its cell on a clean face, where a film that grows is crowded and rough. Energies are electronic, with no zero-point energy unless they say so. Against 15 barriers of small molecules on Ru, Rh, Ir and NiAl, derived from measurements (three are those of functionals that match molecular beams, one of them RPBE), the mean absolute error was 0.41 eV (46% of the mean size) in rev-vdW-DF2, 0.50 (55%) in r²SCAN+rVV10, 0.35 (39%) in optB88-vdW and 0.16 (18%) in RPBE. On average rev-vdW-DF2 put the 7 from the gas 0.56 eV (77%) too low, the 5 splittings on the surface 0.29 eV (31%) too low and the 3 recombinations 0.28 eV (22%) too high. In rev-vdW-DF2, 29 differences between them of over 0.2 eV (0.87 on average) were 58% off, and 86% had the right sign. So rev-vdW-DF2 missed our pass mark (0.2 eV and 25%, with differences under 50% off and 85% right in sign). RPBE met it. Trends between faces are barely tested. No measured case had a halogen, a precursor or a large ligand, or was on Mo or a silicide."], "members": [{"member": "Ru(0001)", "rev-vdW-DF2": 0.42, "r²SCAN+rVV10": 0.43, "optB88-vdW": 0.41, "RPBE": 0.56}, {"member": "η₂-CuAl(001)", "note": "On the lowest proposed path DFT found no saddle, and its start relaxed straight to the products.", "rev-vdW-DF2": 0.08, "r²SCAN+rVV10": 0.1, "optB88-vdW": 0.04, "RPBE": 0.14}, {"member": "θ-CuAl₂(101)", "note": "On a rigid slab the saddle has no imaginary mode, so its lowest one is left out of the rates.", "rev-vdW-DF2": 0.25, "r²SCAN+rVV10": 0.23, "optB88-vdW": 0.21, "RPBE": 0.58}], "agreement": {"margin": 0.05, "all methods but RPBE": {"on_each_member's_sign": {"agree": 2, "disagree": 0, "too_close_to_tell": 1}, "on_each_pair's_order": {"agree": 3, "disagree": 0}}, "all methods": {"on_each_member's_sign": {"agree": 2, "disagree": 0, "too_close_to_tell": 1}, "on_each_pair's_order": {"agree": 2, "disagree": 0, "too_close_to_tell": 1}}, "r²SCAN+rVV10 against rev-vdW-DF2": {"on_each_member's_sign": {"agree": 3, "disagree": 0}, "on_each_pair's_order": {"agree": 3, "disagree": 0}, "mean_difference": 0.00333, "mean_absolute_difference_as_percent_of_the_mean_size": 6.7, "mean_absolute_difference_in_changes_between_members_as_percent_of_their_mean_size": 11.8}, "optB88-vdW against rev-vdW-DF2": {"on_each_member's_sign": {"agree": 2, "disagree": 0, "too_close_to_tell": 1}, "on_each_pair's_order": {"agree": 3, "disagree": 0}, "mean_difference": -0.03, "mean_absolute_difference_as_percent_of_the_mean_size": 12.0, "mean_absolute_difference_in_changes_between_members_as_percent_of_their_mean_size": 8.8}, "RPBE against rev-vdW-DF2": {"on_each_member's_sign": {"agree": 3, "disagree": 0}, "on_each_pair's_order": {"agree": 2, "disagree": 0, "too_close_to_tell": 1}, "mean_difference": 0.177, "mean_absolute_difference_as_percent_of_the_mean_size": 70.7, "mean_absolute_difference_in_changes_between_members_as_percent_of_their_mean_size": 79.4}}}]}